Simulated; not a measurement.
{"formula": "Na3PS4", "space_group": "I-43m", "property": "electronic permittivity and Born charges", "method": {"name": "HSE06 perturbation theory, with the ions held, on the structure from r²SCAN", "program": "dft", "known_error": "In our tests of HSE06 on 19 crystals without moments, the electronic permittivity was typically 2% from the measured one, and at worst 35% too low."}, "notes": ["The indices and the reflectance, at normal incidence, hold well below the gap and above the vibrations, and the polarisability is by Clausius and Mossotti's relation.", "Tensors have x along a and y in the plane of a and b, and a Born tensor is that of the atom at its site's listed position, with a row for each direction of the field.", "The structure's stability wasn't tested in HSE06.", "The remaining notes are on the crystal's structure and ground state.", "The gap in r²SCAN is typically 20 to 30% too narrow, by our tests."], "structure": {"cell": {"a": 6.977}, "sites": [["Na", "6b", 0, 0.5, 0.5], ["P", "2a", 0, 0, 0], ["S", "8c", 0.1705, 0.1705, 0.1705]], "relaxed_in": "r²SCAN", "starting_structure": "a calculated one from the Open Quantum Materials Database"}, "values": {"electronic_permittivity": 3.83, "refractive_index": 1.96, "principal_refractive_indices": [1.957, 1.957, 1.957], "birefringence": 0.0, "reflectance_below_the_gap": 0.105, "electronic_polarisability_Å3_per_formula_unit": 19.7, "electronic_permittivity_tensor": [[3.83, 0, 0], [0, 3.83, 0], [0, 0, 3.83]], "born_charges_e": [{"site": "Na", "mean": 1.21, "tensor": [[1.45, 0, 0], [0, 1.08, 0], [0, 0, 1.08]]}, {"site": "P", "mean": 2.67}, {"site": "S", "mean": -1.57, "tensor": [[-1.57, -0.3, -0.3], [-0.3, -1.57, -0.3], [-0.3, -0.3, -1.57]]}]}, "ground_state": {"method": "r²SCAN", "program": "dft", "energy_above_hull_meV_per_atom": 6, "magnetic_order": "none"}, "notes_on_the_results": {"notes": ["The remaining notes are on the crystal's structure and ground state.", "The crystal lies 6 meV per atom above another structure of this formula, a measured one (COD 7229732) in space group P-42_1c."]}, "run_times": {"this_property": ["HSE06 single point (8 atoms, 3×3×3 k-mesh): 8 s on 16 vCPUs (Intel Xeon).", "HSE06 DFPT permittivity and Born charges with their ground state (8 atoms, 3×3×3 k-mesh, further k-points of its own for the field's response): 33 s on 16 vCPUs (Intel Xeon).", "Together these used 11 vCPU-minutes."]}}